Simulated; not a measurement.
{"formula": "WMoNiB2", "space_group": "Imm2", "property": "surface energy and work function", "of": {"face": "(0 0 1)", "terminations": ["NiB2, with Mo at 1.42 Å beneath it as cut", "W, with Mo at 0.71 Å beneath it as cut"]}, "method": {"name": "r²SCAN on a slab", "program": "dft", "known_error": "In our r²SCAN tests, work functions were 0.2 eV too low on average and up to 0.7 (37 faces of 16 crystals), and five elements' mean surface energies within 21% of measurement; compounds' are untested."}, "notes": ["The slab has no spin, so any moment that Ni would take up at the face is left out.", "The surface stress is rough: in our test on one face of a metal, it went from 0.8 to 1.9 N/m with the mesh and the thickness.", "The slab's two sides differ, so its energy and stress are their means, and any pair of numbers is in the order of the terminations.", "The slab is bare and stoichiometric. A learned potential (PET-OMat) chose its cut and starting positions, from which r²SCAN relaxed it, with its middle held. A reconstruction may have been missed, and no other thickness was tried.", "The values leave out spin–orbit coupling."], "values": {"mean_surface_energy_J_per_m2": 3.76, "work_function_eV": [5.17, 4.78], "mean_tensile_surface_stress_averaged_over_directions_N_per_m": 3.5, "outer_atoms_move_out_from_slab_middle_A": [{"B": -0.17, "Ni": -0.06}, {"W": -0.14}]}, "structure": {"cell": {"a": 3.183, "b": 4.542, "c": 7.07}, "sites": [["W", "2a", 0, 0, 0], ["Mo", "2a", 0, 0, 0.4003], ["Ni", "2b", 0, 0.5, 0.2002], ["B", "4d", 0, 0.2965, 0.7]], "relaxed_in": "r²SCAN", "starting_structure": "a calculated one from the Open Quantum Materials Database", "slab": {"atoms": 20, "thickness_A": 14.1, "surface_cell": {"a": 3.18, "b": 4.54, "gamma": 90.0}}}, "ground_state": {"method": "r²SCAN", "program": "dft", "energy_above_hull_meV_per_atom": 0, "magnetic_order": "none"}, "notes_on_the_results": {"notes": ["The cut breaks 27.7 W–B (2.32 Å), 13.8 Mo–B (2.51 Å), 13.8 Mo–Ni (2.65 Å), 13.8 W–Ni (2.68 Å) and 6.9 W–Mo (2.83 Å) bonds per nm², for the two new faces together.", "Another cut of this face gives 3.66 J/m², as the mean of its two sides."]}, "run_times": {"this_property": ["The learned potential PET-OMat, first guess at the structure, which DFT may not use (5 atoms): 7 s on 4 vCPUs (AMD EPYC).", "The learned potential PET-OMat, screening and relaxations of candidate slabs, 3 runs (at most 112 atoms): from 29 s (1 face) to 1.7 min (12 faces) on 16 vCPUs, summing to 2.8 min.", "r²SCAN relaxation in a fixed cell, 5 runs (cell with vacuum): from 19 s (20 atoms, 96 k-points, 5 steps) to 67 s (30 atoms, 63 k-points, 7 steps) on 16 vCPUs (AMD EPYC), summing to 3.1 min.", "r²SCAN single point, 7 runs: from 9 s (5 atoms, 17×17×17 k-mesh) to 68 s (30 atoms, 130 k-points, cell with vacuum) on 16 vCPUs (AMD EPYC), summing to 4.0 min.", "r²SCAN single point, 2 runs (5 atoms): 65 s (3,876 k-points) and 72 s (4,030 k-points) on 4 vCPUs (AMD EPYC).", "Together these used 2.8 vCPU-hours.", "These runs were for 5 cuts of its faces together."]}}